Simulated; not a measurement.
{"formula": "CaAl2(CO3)2(OH)4·4H2O", "space_group": "P-1", "property": "refractive index and optical absorption", "method": {"name": "r²SCAN+rVV10 by independent particles, moved to HSE06's gap, without excitons, local fields, phonons or spin–orbit coupling", "program": "dft", "known_error": "In our tests on 54 crystals with direct gaps over 1.2 eV, it missed the refractive index measured below the gap by 3% on average, while Abbe numbers were about a quarter too high, and absorption near the edge was often only half the measured."}, "notes": ["Local fields would lower the index and the absorption most for light polarised perpendicular to its chains.", "The onsets share the error of HSE06's gap. In our tests on 19 crystals other than halides to which it gave over 6 eV, HSE06 missed the measured gap, mostly an edge of absorption, by 0.65 eV on average, and was usually too narrow.", "The remaining notes are on the crystal's structure and ground state.", "The gap in r²SCAN+rVV10 is typically 20 to 30% too narrow, by our tests."], "values": {"refractive_index_at_long_wavelengths": 1.56, "electronic_permittivity": 2.44, "refractive_index_at_589_nm": 1.57, "refractive_index_at_589_nm_by_polarisation": {"perpendicular to the ac plane": 1.51, "at 6° from a": 1.59, "nearly perpendicular to the ab plane": 1.61}, "birefringence_at_long_wavelengths": 0.092, "birefringence_at_589_nm": 0.097, "abbe_number": 80, "onset_of_direct_absorption_at_1_per_μm_eV": 7.92, "onset_above_band_gap_eV": 0.66, "onset_of_direct_absorption_at_10_per_μm_eV": 8.57, "direct_absorption_at_589_nm_per_μm": 0, "efficiency_of_an_ideal_solar_cell_0.5_μm_thick_by_direct_absorption_percent": 0.0}, "structure": {"cell": {"a": 5.628, "b": 6.351, "c": 14.445, "alpha": 82.28, "beta": 84.13, "gamma": 85.4}, "sites": [["Ca", "2i", 0.1888, 0.391, 0.3956], ["Al", "2i", 0.0553, 0.3051, 0.7986], ["Al", "2i", 0.4472, 0.697, 0.2015], ["H", "2i", 0.0975, 0.9951, 0.3114], ["H", "2i", 0.0931, 0.827, 0.4492], ["H", "2i", 0.1287, 0.909, 0.6315], ["H", "2i", 0.1491, 0.2522, 0.0396], ["H", "2i", 0.1833, 0.0138, 0.1688], ["H", "2i", 0.2188, 0.391, 0.1804], ["H", "2i", 0.2637, 0.5771, 0.8634], ["H", "2i", 0.3027, -0.0046, 0.8612], ["H", "2i", 0.3161, 0.712, 0.4929], ["H", "2i", 0.3653, 0.6942, 0.7196], ["H", "2i", 0.4107, 0.2319, 0.0711], ["H", "2i", 0.4351, 0.9245, 0.7084], ["C", "2i", 0.2415, 0.7393, 0.0272], ["C", "2i", 0.3456, 0.3263, 0.62], ["O", "2i", 0.0274, 0.7258, 0.0693], ["O", "2i", 0.0448, 0.0637, 0.3692], ["O", "2i", 0.1337, 0.3494, 0.6629], ["O", "2i", 0.1428, 0.6992, 0.4912], ["O", "2i", 0.1732, 0.8873, 0.2171], ["O", "2i", 0.2068, 0.4961, 0.2255], ["O", "2i", 0.2403, 0.2299, 0.0947], ["O", "2i", 0.2834, 0.5013, 0.8078], ["O", "2i", 0.2719, 0.7647, 0.9382], ["O", "2i", 0.319, 0.1044, 0.8065], ["O", "2i", 0.3764, 0.2932, 0.5353], ["O", "2i", 0.4316, 0.8067, 0.6714], ["O", "2i", 0.4266, 0.7269, 0.0736], ["O", "2i", 0.469, 0.6594, 0.3347]], "relaxed_in": "r²SCAN+rVV10", "starting_structure": "a calculated one from the Materials Project"}, "ground_state": {"method": "r²SCAN+rVV10", "program": "dft", "energy_above_hull_meV_per_atom": 0, "magnetic_order": "none"}, "notes_on_the_results": {"notes": ["Every transition is moved up by 1.36 eV, which makes the least direct gap 7.26 eV, as in HSE06. That is also its band gap.", "The transition across r²SCAN+rVV10's least direct gap, at Γ, is forbidden or nearly so: its Kane energy 2|p|²/m is under 0.01 eV. The first transition at that point whose mean Kane energy is 1 eV or more lies 0.93 eV higher.", "Direct absorption that is under 1 per μm, but can still matter in a thick piece, begins at the least direct gap of 7.26 eV.", "Some polarisation reaches 1 per μm at 7.90 eV, and at 8.02 eV all of them do, a spread of 0.12 eV. The first polarisation lies at 38° from a and the last at 33° from b, 89° apart.", "Up to 14 eV, the mean ε₂, smoothed, has a peak of 3.7 at 9.0 eV."]}, "run_times": {"this_property": ["HSE06 single point with band energies (62 atoms, 12 k-points, bands at 6 k-points): 44 s on 16 vCPUs (AMD EPYC).", "r²SCAN+rVV10 single point with independent-particle optics, 2 runs (62 atoms, 36 k-points): 33 s (1 k-point for the optics, 110 empty bands) and 12 min (152 empty bands) on 16 vCPUs (AMD EPYC).", "Together these used 3.7 vCPU-hours."]}}